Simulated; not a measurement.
{"series": "Ions by the loss of Br from SnBrX2, in the gas", "what_changes": "the ligand X", "about": "These values are gathered from the members' own records, and the series may have further members that aren't given here. A pair of members is compared in the methods that have both. The methods disagree on it if two put it in opposite orders, each by more than any stated margin, and it's otherwise too close to tell if one is within that margin. Signs are counted likewise. A percentage is null where the mean size is within the margin. Agreement between methods doesn't show that they're right.", "quantities": [{"quantity": "the threshold at 0 K of dissociative attachment, with the electron on what is lost, in eV", "methods_and_checks": ["A threshold is the least energy that an electron has to bring for the parts at rest, with no barrier or resonance calculated, and a negative one means that the step gives out energy. Single points in PySCF, in a triple-zeta basis with diffuse functions (quadruple zeta for CCSD(T)), on ωB97X-D3(BJ) structures, with a shared spin–orbit shift and, unless the value is vertical, zero-point energy. A member may never have been made. Each ion has the lowest form that any start reached. Other isomers weren't searched for, and may lie lower. Thresholds of attachment aren't checked against measurements."], "members": [{"member": "e⁻ + SnH2Br → SnH2 + Br⁻ (X = H)", "ωB97M-V": -0.98, "PBE0-D3(BJ)": -0.83, "r²SCAN-D4": -0.77, "B2GP-PLYP-D3(BJ)": -0.93, "CCSD(T)": -1.02}, {"member": "e⁻ + SnMe2Br → SnMe2 + Br⁻ (X = Me)", "ωB97M-V": -0.84, "PBE0-D3(BJ)": -0.7, "r²SCAN-D4": -0.65, "B2GP-PLYP-D3(BJ)": -0.8, "CCSD(T)": -0.88}, {"member": "e⁻ + SnF2Br → SnF2 + Br⁻ (X = F)", "ωB97M-V": -2.23, "PBE0-D3(BJ)": -2.07, "r²SCAN-D4": -2.01, "B2GP-PLYP-D3(BJ)": -2.22, "CCSD(T)": -2.27}, {"member": "e⁻ + SnCl2Br → SnCl2 + Br⁻ (X = Cl)", "ωB97M-V": -1.96, "PBE0-D3(BJ)": -1.82, "r²SCAN-D4": -1.78, "B2GP-PLYP-D3(BJ)": -1.95, "CCSD(T)": -2.0}, {"member": "e⁻ + SnBrI2 → SnI2 + Br⁻ (X = I)", "ωB97M-V": -1.68, "PBE0-D3(BJ)": -1.57, "r²SCAN-D4": -1.54, "B2GP-PLYP-D3(BJ)": -1.68, "CCSD(T)": -1.72}], "agreement": {"margin": 0.05, "all methods": {"on_each_member's_sign": {"agree": 5, "disagree": 0}, "on_each_pair's_order": {"agree": 10, "disagree": 0}}, "PBE0-D3(BJ) against ωB97M-V": {"on_each_member's_sign": {"agree": 5, "disagree": 0}, "on_each_pair's_order": {"agree": 10, "disagree": 0}, "mean_difference": 0.14, "mean_absolute_difference_as_percent_of_the_mean_size": 9.1, "mean_absolute_difference_in_changes_between_members_as_percent_of_their_mean_size": 2.9}, "r²SCAN-D4 against ωB97M-V": {"on_each_member's_sign": {"agree": 5, "disagree": 0}, "on_each_pair's_order": {"agree": 10, "disagree": 0}, "mean_difference": 0.188, "mean_absolute_difference_as_percent_of_the_mean_size": 12.2, "mean_absolute_difference_in_changes_between_members_as_percent_of_their_mean_size": 5.1}, "B2GP-PLYP-D3(BJ) against ωB97M-V": {"on_each_member's_sign": {"agree": 5, "disagree": 0}, "on_each_pair's_order": {"agree": 10, "disagree": 0}, "mean_difference": 0.022, "mean_absolute_difference_as_percent_of_the_mean_size": 1.4, "mean_absolute_difference_in_changes_between_members_as_percent_of_their_mean_size": 3.5}, "CCSD(T) against ωB97M-V": {"on_each_member's_sign": {"agree": 5, "disagree": 0}, "on_each_pair's_order": {"agree": 10, "disagree": 0}, "mean_difference": -0.04, "mean_absolute_difference_as_percent_of_the_mean_size": 2.6, "mean_absolute_difference_in_changes_between_members_as_percent_of_their_mean_size": 0.0}}}, {"quantity": "the threshold at 0 K of dissociative ionisation, in eV", "methods_and_checks": ["A threshold is the least energy that an electron has to bring for the parts at rest, with no barrier or resonance calculated, and a negative one means that the step gives out energy. Single points in PySCF, in a triple-zeta basis with diffuse functions (quadruple zeta for CCSD(T)), on ωB97X-D3(BJ) structures, with a shared spin–orbit shift and, unless the value is vertical, zero-point energy. A member may never have been made. Each ion has the lowest form that any start reached. Other isomers weren't searched for, and may lie lower. The check that follows covers only the members that are marked as within it. On 16 measured thresholds of dissociative ionisation (of halomethanes, three hydrides and three carbonyls), ωB97M-V is off by a mean of 0.25 eV (2.1%), which passes the limit of 3% that was set beforehand, as do its trends."], "members": [{"member": "e⁻ + SnH2Br → SnH2⁺ (as loosely held pieces) + Br + 2 e⁻ (X = H)", "note": "SnH2⁺ has 2 stretched or broken Sn–H bonds (2.47 Å) and 1 new H–H contact at a bonding distance (0.76 Å). Without the long bonds, its pieces are Sn (Hirshfeld charge +0.86) and H2 (Hirshfeld charge +0.14). So this value isn't comparable with an intact ion's.", "ωB97M-V": 9.97, "PBE0-D3(BJ)": 10.18, "r²SCAN-D4": 10.37, "B2GP-PLYP-D3(BJ)": 9.93, "CCSD(T)": 9.99}, {"member": "e⁻ + SnMe2Br → SnMe2⁺ + Br + 2 e⁻ (X = Me)", "ωB97M-V": 10.04, "PBE0-D3(BJ)": 10.13, "r²SCAN-D4": 10.23, "B2GP-PLYP-D3(BJ)": 10.1, "CCSD(T)": 10.15}, {"member": "e⁻ + SnF2Br → SnF2⁺ + Br + 2 e⁻ (X = F)", "ωB97M-V": 12.05, "PBE0-D3(BJ)": 12.14, "r²SCAN-D4": 12.21, "B2GP-PLYP-D3(BJ)": 12.14, "CCSD(T)": 12.15}, {"member": "e⁻ + SnCl2Br → SnCl2⁺ + Br + 2 e⁻ (X = Cl)", "ωB97M-V": 11.21, "PBE0-D3(BJ)": 11.29, "r²SCAN-D4": 11.36, "B2GP-PLYP-D3(BJ)": 11.25, "CCSD(T)": 11.26}, {"member": "e⁻ + SnBrI2 → SnI2⁺ (rearranged) + Br + 2 e⁻ (X = I)", "note": "SnI2⁺ has 1 new I–I contact at a bonding distance (3.15 Å). So this value isn't comparable with an intact ion's.", "ωB97M-V": 10.29, "PBE0-D3(BJ)": 10.32, "r²SCAN-D4": 10.44, "B2GP-PLYP-D3(BJ)": 10.21, "CCSD(T)": 10.29}], "agreement": {"margin": 0.05, "all methods": {"on_each_member's_sign": {"agree": 5, "disagree": 0}, "on_each_pair's_order": {"agree": 9, "disagree": 1}}, "PBE0-D3(BJ) against ωB97M-V": {"on_each_member's_sign": {"agree": 5, "disagree": 0}, "on_each_pair's_order": {"agree": 9, "disagree": 0, "too_close_to_tell": 1}, "mean_difference": 0.1, "mean_absolute_difference_as_percent_of_the_mean_size": 0.9, "mean_absolute_difference_in_changes_between_members_as_percent_of_their_mean_size": 6.9}, "r²SCAN-D4 against ωB97M-V": {"on_each_member's_sign": {"agree": 5, "disagree": 0}, "on_each_pair's_order": {"agree": 9, "disagree": 1}, "mean_difference": 0.21, "mean_absolute_difference_as_percent_of_the_mean_size": 2.0, "mean_absolute_difference_in_changes_between_members_as_percent_of_their_mean_size": 10.1}, "B2GP-PLYP-D3(BJ) against ωB97M-V": {"on_each_member's_sign": {"agree": 5, "disagree": 0}, "on_each_pair's_order": {"agree": 10, "disagree": 0}, "mean_difference": 0.014, "mean_absolute_difference_as_percent_of_the_mean_size": 0.6, "mean_absolute_difference_in_changes_between_members_as_percent_of_their_mean_size": 8.3}, "CCSD(T) against ωB97M-V": {"on_each_member's_sign": {"agree": 5, "disagree": 0}, "on_each_pair's_order": {"agree": 10, "disagree": 0}, "mean_difference": 0.056, "mean_absolute_difference_as_percent_of_the_mean_size": 0.5, "mean_absolute_difference_in_changes_between_members_as_percent_of_their_mean_size": 5.6}}}, {"quantity": "the threshold at 0 K of dissociative attachment, with the electron on what remains, in eV", "methods_and_checks": ["A threshold is the least energy that an electron has to bring for the parts at rest, with no barrier or resonance calculated, and a negative one means that the step gives out energy. Single points in PySCF, in a triple-zeta basis with diffuse functions (quadruple zeta for CCSD(T)), on ωB97X-D3(BJ) structures, with a shared spin–orbit shift and, unless the value is vertical, zero-point energy. A member may never have been made. Each ion has the lowest form that any start reached. Other isomers weren't searched for, and may lie lower. Thresholds of attachment aren't checked against measurements."], "members": [{"member": "e⁻ + SnH2Br → SnH2⁻ + Br (X = H)", "ωB97M-V": 1.11, "PBE0-D3(BJ)": 1.2, "r²SCAN-D4": 1.21, "B2GP-PLYP-D3(BJ)": 1.19, "CCSD(T)": 1.07}, {"member": "e⁻ + SnMe2Br → SnMe2⁻ + Br (X = Me)", "ωB97M-V": 1.68, "PBE0-D3(BJ)": 1.78, "r²SCAN-D4": 1.79, "B2GP-PLYP-D3(BJ)": 1.73, "CCSD(T)": 1.62}, {"member": "e⁻ + SnF2Br → SnF2⁻ + Br (X = F)", "ωB97M-V": -0.07, "PBE0-D3(BJ)": 0.07, "r²SCAN-D4": 0.16, "B2GP-PLYP-D3(BJ)": -0.03, "CCSD(T)": -0.06}, {"member": "e⁻ + SnCl2Br → SnCl2⁻ + Br (X = Cl)", "ωB97M-V": -0.33, "PBE0-D3(BJ)": -0.17, "r²SCAN-D4": -0.11, "B2GP-PLYP-D3(BJ)": -0.28, "CCSD(T)": -0.32}, {"member": "e⁻ + SnBrI2 → SnI2⁻ + Br (X = I)", "ωB97M-V": -0.4, "PBE0-D3(BJ)": -0.21, "r²SCAN-D4": -0.16, "B2GP-PLYP-D3(BJ)": -0.29, "CCSD(T)": -0.37}], "agreement": {"margin": 0.05, "all methods": {"on_each_member's_sign": {"agree": 4, "disagree": 1}, "on_each_pair's_order": {"agree": 9, "disagree": 0, "too_close_to_tell": 1}}, "PBE0-D3(BJ) against ωB97M-V": {"on_each_member's_sign": {"agree": 4, "disagree": 1}, "on_each_pair's_order": {"agree": 9, "disagree": 0, "too_close_to_tell": 1}, "mean_difference": 0.136, "mean_absolute_difference_as_percent_of_the_mean_size": 18.9, "mean_absolute_difference_in_changes_between_members_as_percent_of_their_mean_size": 4.6}, "r²SCAN-D4 against ωB97M-V": {"on_each_member's_sign": {"agree": 4, "disagree": 1}, "on_each_pair's_order": {"agree": 9, "disagree": 0, "too_close_to_tell": 1}, "mean_difference": 0.18, "mean_absolute_difference_as_percent_of_the_mean_size": 25.1, "mean_absolute_difference_in_changes_between_members_as_percent_of_their_mean_size": 7.1}, "B2GP-PLYP-D3(BJ) against ωB97M-V": {"on_each_member's_sign": {"agree": 4, "disagree": 0, "too_close_to_tell": 1}, "on_each_pair's_order": {"agree": 9, "disagree": 0, "too_close_to_tell": 1}, "mean_difference": 0.066, "mean_absolute_difference_as_percent_of_the_mean_size": 9.2, "mean_absolute_difference_in_changes_between_members_as_percent_of_their_mean_size": 3.0}, "CCSD(T) against ωB97M-V": {"on_each_member's_sign": {"agree": 5, "disagree": 0}, "on_each_pair's_order": {"agree": 9, "disagree": 0, "too_close_to_tell": 1}, "mean_difference": -0.01, "mean_absolute_difference_as_percent_of_the_mean_size": 4.2, "mean_absolute_difference_in_changes_between_members_as_percent_of_their_mean_size": 4.1}}}]}